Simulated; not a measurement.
{"formula": "K2Pb3F8", "space_group": "C2/m", "property": "refractive index and optical absorption", "method": {"name": "r²SCAN by independent particles, moved to HSE06's gap, without excitons, local fields, phonons or spin–orbit coupling", "program": "dft", "known_error": "In our tests on 54 crystals with direct gaps over 1.2 eV, it missed the refractive index measured below the gap by 3% on average, while Abbe numbers were about a quarter too high, and absorption near the edge was often only half the measured."}, "notes": ["If p, d or f levels of Pb form a band edge, spin–orbit coupling mixes them, which can brighten a weak or forbidden transition, though not one that parity forbids, and can shrink the spread between polarisations.", "The onsets share the error of HSE06's gap. In our tests on ten halides of Tl or Pb, HSE06 without spin–orbit coupling missed the measured gap by 0.3 eV on average, either way.", "In our tests on five halides of Tl or Pb, HSE06's gap with the coupling was 0.4 to 1.0 eV narrower than the measured one.", "Coordinates of k are in the reciprocal axes of the conventional cell.", "The remaining notes are on the crystal's structure and ground state.", "Without spin–orbit coupling, the gap in r²SCAN of a halide of Tl or Pb is typically about 10% too narrow.", "With spin–orbit coupling a gap in r²SCAN is usually too narrow, so it needn't be nearer the real one than the gap without."], "caution": "Some of these results are doubtful; see the notes after them.", "structure": {"cell": {"a": 12.707, "b": 7.68, "c": 6.339, "beta": 112.56}, "sites": [["K", "4i", 0.2838, 0, 0.8577], ["Pb", "2a", 0, 0, 0], ["Pb", "4h", 0, 0.2621, 0.5], ["F", "4i", 0.1042, 0, 0.4259], ["F", "4i", 0.405, 0, 0.5995], ["F", "8j", 0.1173, 0.2134, 0.902]], "relaxed_in": "r²SCAN", "starting_structure": "a calculated one from the Alexandria database"}, "values": {"refractive_index_at_long_wavelengths": 1.59, "electronic_permittivity": 2.53, "refractive_index_at_589_nm": 1.62, "refractive_index_at_589_nm_by_polarisation": {"perpendicular to the bc plane": 1.59, "along b": 1.63, "along c": 1.63}, "birefringence_at_long_wavelengths": 0.042, "birefringence_at_589_nm": 0.046, "abbe_number": 33, "onset_of_direct_absorption_at_1_per_μm_eV": 5.38, "onset_above_band_gap_eV": 0.9, "onset_of_direct_absorption_at_10_per_μm_eV": 5.84, "direct_absorption_at_589_nm_per_μm": 0, "efficiency_of_an_ideal_solar_cell_0.5_μm_thick_by_direct_absorption_percent": 0.0}, "ground_state": {"method": "r²SCAN", "program": "dft", "energy_above_hull_meV_per_atom": 90, "magnetic_order": "none"}, "notes_on_the_results": {"notes": ["Every transition is moved up by 0.84 eV, which makes the least direct gap 4.58 eV, as in HSE06. The band gap in HSE06 is 4.49 eV, and without phonons nothing is absorbed between the two.", "The transition across r²SCAN's least direct gap, at the zone-boundary point k = (1, 0, 0), is forbidden or nearly so: its Kane energy 2|p|²/m is under 0.01 eV. The first transition at that point whose mean Kane energy is 1 eV or more lies 1.63 eV higher.", "Direct absorption that is under 1 per μm, but can still matter in a thick piece, begins at the least direct gap of 4.58 eV.", "Some polarisation reaches 1 per μm at 5.20 eV, and at 5.64 eV all of them do, a spread of 0.44 eV. The first polarisation lies at 11° from c and the last along b, 90° apart.", "Up to 12 eV, the mean ε₂, smoothed by 0.1 eV, has peaks of 2.8 at 6.4 eV, 2.5 at 7.4 eV, 2.7 at 8.3 eV and 1.6 at 10.2 eV.", "Spin–orbit coupling, which is left out, narrows the least direct gap by 0.25 eV, and may move the onsets by as much."]}, "run_times": {"this_property": ["HSE06 single point with band energies (13 atoms, 3×3×3 k-mesh, bands at 6 k-points): 17 s on 16 vCPUs (Intel Xeon).", "r²SCAN single point with independent-particle optics (13 atoms, 60 k-points, 112 bands, k·p interpolation between the k-points): 86 s on 4 vCPUs (Intel Xeon).", "r²SCAN single point with independent-particle optics (13 atoms, 60 k-points, 1 k-point for the optics, 29 empty bands): 30 s on 4 vCPUs (Intel Xeon).", "Together these used 12 vCPU-minutes."]}}